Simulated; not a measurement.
{"material": "amorphous SiO₂/largely crystalline HfO₂ with an oxide layer of 75% Al and 25% Ag", "family": "dipole layers between amorphous silica and largely crystalline hafnia", "design": {"dopant": "Al", "codopant": "Ag", "share": 25}, "added_cations_1e14_per_cm2": {"Ag": 1.81, "Al": 5.44}, "method": "Learned potentials made this structure. NEP89 quenched the two films, and PET-MAD relaxed them, and then, with every mass set to 25 u, melted the middle of the stack at 5000 K, held it at 3200 K for 4.5 ps, cooled it to 1400 K in 9 ps and then to 100 K, and relaxed it. r²SCAN at 500 eV (PAW, Γ point, dipole correction) then relaxed it for up to 12 steps, towards 0.12 eV/Å. Atoms tagged 0 stayed where the potentials put them, and those tagged 2 moved as one body. The undoped stacks' and crystalline oxides' values were calculated beforehand in the DFT code, with the same PAW files. A threshold shift is the vacuum step of a blank, which is the same stack with a layer of HfO₂, less this stack's.", "check_against_measurements": "This method missed its check: for six elements, differences between mean shifts were 0.32 V off, where 0.25 was allowed and predicting no change gives 0.44. That supports a large change's direction, and not its size. The other quantities are unchecked. No measured shift was compared for Ag. Measured with Al alone, in other stacks: +40 mV for each 10¹⁴/cm² (Suarez-Segovia et al., IEEE Electron Device Letters), and +0.12 V for 0.56 nm of its oxide (Zheng et al., IEEE Transactions on Electron Devices, 2022).", "limits": "There is no silicon channel, gate metal or fixed charge, and the layer was put at the interface by hand. The potentials have no explicit long-range electrostatics. PET-MAD's energies favour large dipoles more than r²SCAN's do, so it probably exaggerates differences between layers. The slab's free faces can set its gap. The melt's height is fixed by an assumed volume for each oxide, which the added thickness mostly repeats.", "note": "This is one small glass. Its step scatters from glass to glass by 0.6 to 1.2 V, depending on the layer, so only the mean of many is a prediction. A state's shares are as the DFT code divides it among the atoms, and another division would give other shares.", "zero_of_the_shifts": "The blank only adds HfO₂ to HfO₂, which should shift nothing, yet its vacuum step lies 0.26 ± 0.05 V from that of the stack with no layer, for an unknown cause. So the zero of these shifts is unsure by about that much, and those from the blank were mostly more negative than the measured ones.", "threshold_shift_of_all_cells_V": {"mean": -0.353, "standard_error": 0.078, "cells": 125, "mean_from_the_stack_with_no_layer": -0.095}, "r2SCAN": {"vacuum_step_hafnia_less_silica_eV": -0.667, "slab_gap_eV": 3.426, "highest_filled_state_shares": {"O": 0.46, "Si": 0.0, "Hf": 0.04, "Al": 0.0, "Ag": 0.5}, "lowest_empty_state_shares": {"O": 0.52, "Si": 0.1, "Hf": 0.03, "Al": 0.04, "Ag": 0.31}, "threshold_shift_V": -0.698, "largest_force_left_eV_per_angstrom": 0.107, "dopants": {"Ag": {"effective_coordination_number": 3.92, "oxygen_bond_angstrom": 2.394, "share_of_its_oxygens_on_Si": 0.38, "share_of_its_oxygens_on_Hf": 0.75}, "Al": {"effective_coordination_number": 3.92, "oxygen_bond_angstrom": 1.76, "share_of_its_oxygens_on_Si": 0.52, "share_of_its_oxygens_on_Hf": 0.52}}, "Si_O_Si_bridges": 40, "oxygens_on_one_Si": 16, "O_O_bonds": 0}, "structure_from_the_learned_potentials": {"cell_angstrom": [10.5, 10.5, 29.0], "elements": "O O O O O Si Si O Si Si Si Si O O O O O O Si O O O Si O Si Si O Si Si O O O O O O Si O O O O Si O O O O Si Si Si O O O Si Si Si O O O O O O O Si O O O Si O O Si Si O O Hf O O O Hf Hf O O O O Hf O O Hf O O Hf O Hf O O O Hf O O O O O Hf Hf O O O O O O O Hf O O O O O O O Hf Hf Hf Hf O O O O O Hf O O Hf Hf O O Hf Hf O O Hf Hf O Hf Hf O O Al O Ag O Al Al O O Ag O O Al O O Al Al O O", "tags": "000111011101001011000011101100111010001100010100101011000010011110001111122112112121112111222211122221122222211211121122211122222212112112111221111111111111111111", "positions_angstrom": [[0.65, 7.372, 8.843], [7.923, 1.244, 9.072], [8.606, 9.774, 6.059], [0.301, 4.268, 12.068], [2.969, 10.432, 11.083], [7.809, 6.707, 10.25], [7.054, 9.508, 6.502], [6.324, 6.984, 10.874], [8.058, 2.814, 9.449], [4.805, 7.459, 10.827], [3.577, 5.791, 7.434], [5.887, 0.902, 14.914], [9.646, 9.429, 8.367], [1.666, 3.479, 5.507], [8.93, 7.89, 10.356], [0.365, 2.667, 7.605], [9.431, 7.154, 14.338], [3.65, 6.403, 11.183], [6.63, 6.561, 7.237], [2.725, 1.775, 7.129], [2.504, 6.864, 6.835], [7.392, 6.573, 8.682], [1.449, 3.162, 11.944], [1.044, 1.639, 11.453], [5.617, 3.517, 11.385], [6.426, 0.661, 8.809], [5.476, 0.374, 10.11], [9.216, 4.158, 11.694], [10.016, 9.482, 6.799], [9.395, 3.806, 5.734], [9.298, 3.114, 10.421], [8.51, 5.468, 10.998], [1.66, 0.583, 14.932], [0.58, 0.2, 6.616], [6.206, 4.412, 12.556], [1.262, 1.297, 7.618], [8.175, 3.65, 8.047], [7.003, 2.709, 5.808], [6.762, 2.924, 10.405], [4.826, 8.789, 11.897], [0.353, 3.848, 6.458], [1.536, 0.612, 9.047], [5.041, 6.431, 7.526], [4.612, 2.465, 12.115], [3.737, 4.37, 6.688], [8.438, 8.441, 14.295], [5.783, 1.675, 6.117], [3.136, 2.977, 6.123], [8.626, 3.667, 13.074], [4.432, 2.27, 5.39], [4.868, 7.468, 14.291], [7.929, 3.869, 6.461], [3.41, 5.018, 10.32], [1.467, 0.324, 10.602], [6.676, 9.743, 8.075], [6.801, 7.912, 6.332], [5.627, 1.62, 7.752], [6.175, 0.134, 5.676], [4.313, 8.503, 9.648], [0.434, 5.36, 7.075], [0.163, 8.031, 6.382], [10.199, 8.512, 9.58], [0.496, 9.483, 10.704], [4.865, 4.383, 10.215], [9.242, 9.85, 14.437], [0.928, 6.899, 7.288], [2.892, 5.455, 8.866], [7.207, 5.324, 6.35], [4.381, 9.833, 10.622], [3.472, 3.173, 17.522], [2.477, 3.885, 10.953], [1.739, 7.579, 14.169], [8.554, 0.348, 19.411], [1.53, 0.137, 21.597], [10.274, 8.242, 23.607], [10.106, 9.418, 19.472], [3.099, 0.465, 16.368], [3.277, 1.554, 22.08], [3.287, 9.016, 16.155], [10.281, 1.442, 19.944], [6.778, 0.184, 23.552], [1.684, 6.563, 17.989], [10.275, 6.802, 22.083], [6.924, 9.627, 19.19], [6.709, 6.668, 20.029], [8.345, 5.936, 19.433], [5.026, 7.917, 21.793], [8.757, 0.25, 17.428], [1.369, 0.187, 19.472], [6.673, 2.274, 14.672], [5.026, 9.39, 23.182], [8.537, 5.388, 21.598], [3.276, 0.185, 23.553], [8.523, 7.914, 21.796], [5.045, 5.539, 15.716], [4.262, 1.384, 14.828], [8.036, 4.898, 17.842], [6.772, 8.243, 23.61], [5.026, 2.668, 21.79], [6.778, 5.433, 23.552], [5.027, 4.14, 23.18], [1.789, 5.365, 19.512], [2.523, 2.821, 16.233], [10.279, 5.434, 23.557], [3.277, 5.435, 23.555], [3.277, 8.244, 23.608], [8.538, 0.137, 21.598], [1.529, 5.387, 21.598], [10.279, 0.182, 23.555], [0.17, 7.923, 18.24], [10.368, 6.374, 19.837], [8.527, 2.666, 21.795], [2.003, 8.864, 18.821], [8.558, 7.465, 18.041], [4.596, 9.415, 18.343], [1.526, 7.915, 21.796], [5.532, 7.181, 17.312], [3.504, 7.668, 17.954], [3.275, 6.805, 22.082], [6.774, 6.804, 22.083], [1.527, 9.39, 23.183], [5.997, 10.309, 13.766], [4.19, 1.698, 17.791], [3.214, 1.023, 20.016], [5.031, 0.141, 21.597], [10.278, 2.993, 23.604], [8.527, 9.389, 23.182], [6.775, 2.994, 23.606], [1.529, 2.665, 21.793], [1.529, 4.139, 23.182], [10.17, 0.291, 16.03], [3.279, 2.993, 23.607], [5.974, 0.073, 16.333], [6.56, 8.917, 17.378], [6.776, 1.556, 22.082], [7.595, 8.137, 15.715], [4.656, 4.261, 17.275], [8.53, 4.139, 23.182], [5.099, 0.505, 19.436], [6.807, 1.526, 19.92], [8.402, 6.166, 16.32], [10.278, 1.552, 22.081], [5.028, 5.39, 21.596], [3.332, 6.557, 19.864], [1.329, 2.373, 15.003], [10.336, 6.016, 16.384], [0.829, 9.454, 13.204], [7.46, 8.221, 13.062], [5.831, 8.648, 13.41], [3.983, 2.782, 13.712], [2.545, 3.71, 18.752], [2.12, 2.921, 13.454], [5.303, 4.973, 19.327], [1.367, 0.621, 17.49], [0.274, 8.673, 16.387], [7.132, 3.807, 13.923], [3.322, 6.488, 16.191], [4.334, 4.282, 14.482], [0.424, 7.252, 15.257], [3.262, 7.731, 14.945], [7.049, 5.134, 15.167], [10.198, 2.174, 15.453]]}, "structure_after_r2SCAN": {"cell_angstrom": [10.5, 10.5, 29.0], "elements": "O O O O O Si Si O Si Si Si Si O O O O O O Si O O O Si O Si Si O Si Si O O O O O O Si O O O O Si O O O O Si Si Si O O O Si Si Si O O O O O O O Si O O O Si O O Si Si O O Hf O O O Hf Hf O O O O Hf O O Hf O O Hf O Hf O O O Hf O O O O O Hf Hf O O O O O O O Hf O O O O O O O Hf Hf Hf Hf O O O O O Hf O O Hf Hf O O Hf Hf O O Hf Hf O Hf Hf O O Al O Ag O Al Al O O Ag O O Al O O Al Al O O", "tags": "000111011101001011000011101100111010001100010100101011000010011110001111122112112121112111222211122221122222211211121122211122222212112112111221111111111111111111", "positions_angstrom": [[0.65, 7.372, 8.843], [7.923, 1.244, 9.072], [8.606, 9.774, 6.059], [0.329, 4.287, 12.022], [2.981, 10.423, 11.053], [7.828, 6.716, 10.24], [7.054, 9.508, 6.502], [6.358, 6.998, 10.89], [8.068, 2.813, 9.447], [4.84, 7.464, 10.848], [3.577, 5.791, 7.434], [5.886, 1.048, 14.89], [9.646, 9.429, 8.367], [1.666, 3.479, 5.507], [8.934, 7.905, 10.347], [0.365, 2.667, 7.605], [9.475, 7.357, 14.281], [3.683, 6.403, 11.19], [6.63, 6.561, 7.237], [2.725, 1.775, 7.129], [2.504, 6.864, 6.835], [7.392, 6.573, 8.682], [1.484, 3.188, 11.935], [1.086, 1.649, 11.467], [5.651, 3.583, 11.371], [6.426, 0.661, 8.809], [5.478, 0.384, 10.106], [9.245, 4.168, 11.66], [10.016, 9.482, 6.799], [9.395, 3.806, 5.734], [9.323, 3.105, 10.402], [8.551, 5.467, 10.941], [1.696, 0.747, 14.934], [0.58, 0.2, 6.616], [6.239, 4.522, 12.506], [1.262, 1.297, 7.618], [8.175, 3.65, 8.047], [7.003, 2.709, 5.808], [6.785, 2.948, 10.406], [4.847, 8.815, 11.891], [0.353, 3.848, 6.458], [1.536, 0.612, 9.047], [5.041, 6.431, 7.526], [4.644, 2.561, 12.129], [3.737, 4.37, 6.688], [8.471, 8.626, 14.265], [5.783, 1.675, 6.117], [3.136, 2.977, 6.123], [8.638, 3.716, 13.043], [4.432, 2.27, 5.39], [4.902, 7.596, 14.282], [7.929, 3.869, 6.461], [3.439, 5.029, 10.309], [1.474, 0.326, 10.602], [6.676, 9.743, 8.075], [6.801, 7.912, 6.332], [5.627, 1.62, 7.752], [6.175, 0.134, 5.676], [4.347, 8.489, 9.647], [0.434, 5.36, 7.075], [0.163, 8.031, 6.382], [10.209, 8.52, 9.582], [0.504, 9.493, 10.693], [4.896, 4.41, 10.172], [9.263, 10.04, 14.418], [0.928, 6.899, 7.288], [2.892, 5.455, 8.866], [7.207, 5.324, 6.35], [4.393, 9.828, 10.609], [3.49, 3.357, 17.503], [2.509, 3.887, 10.925], [1.775, 7.739, 14.126], [8.573, 0.541, 19.387], [1.553, 0.324, 21.566], [10.298, 8.43, 23.576], [10.134, 9.614, 19.464], [3.131, 0.623, 16.378], [3.301, 1.741, 22.05], [3.3, 9.176, 16.111], [10.288, 1.637, 19.905], [6.802, 0.371, 23.521], [1.688, 6.748, 17.946], [10.299, 6.99, 22.053], [6.939, 9.818, 19.175], [6.749, 6.856, 19.987], [8.376, 6.108, 19.402], [5.049, 8.104, 21.763], [8.771, 0.367, 17.404], [1.388, 0.381, 19.454], [6.676, 2.413, 14.628], [5.05, 9.577, 23.151], [8.561, 5.576, 21.567], [3.3, 0.372, 23.523], [8.547, 8.102, 21.765], [5.075, 5.709, 15.683], [4.273, 1.545, 14.838], [8.074, 5.072, 17.81], [6.796, 8.43, 23.579], [5.05, 2.856, 21.759], [6.801, 5.62, 23.522], [5.05, 4.327, 23.15], [1.818, 5.569, 19.477], [2.545, 3.0, 16.22], [10.303, 5.621, 23.526], [3.3, 5.622, 23.524], [3.301, 8.432, 23.577], [8.561, 0.324, 21.567], [1.552, 5.574, 21.567], [10.302, 0.37, 23.524], [0.194, 8.124, 18.231], [10.398, 6.582, 19.806], [8.55, 2.853, 21.764], [2.026, 9.064, 18.781], [8.587, 7.637, 17.988], [4.621, 9.606, 18.294], [1.549, 8.102, 21.766], [5.553, 7.357, 17.274], [3.526, 7.856, 17.913], [3.298, 6.992, 22.052], [6.798, 6.991, 22.053], [1.55, 9.577, 23.152], [5.934, 10.454, 13.736], [4.211, 1.883, 17.766], [3.236, 1.202, 19.982], [5.055, 0.328, 21.566], [10.302, 3.18, 23.574], [8.55, 9.576, 23.152], [6.798, 3.181, 23.576], [1.553, 2.853, 21.763], [1.552, 4.326, 23.152], [10.187, 0.454, 16.021], [3.302, 3.18, 23.576], [6.014, 0.227, 16.306], [6.61, 9.075, 17.365], [6.799, 1.743, 22.051], [7.619, 8.3, 15.671], [4.679, 4.439, 17.253], [8.553, 4.326, 23.151], [5.128, 0.681, 19.41], [6.831, 1.72, 19.884], [8.446, 6.318, 16.279], [10.301, 1.74, 22.05], [5.051, 5.577, 21.565], [3.363, 6.747, 19.815], [1.358, 2.528, 15.009], [10.366, 6.138, 16.287], [0.906, 9.698, 13.265], [7.485, 8.414, 13.032], [5.856, 8.786, 13.412], [4.01, 2.93, 13.713], [2.564, 3.905, 18.728], [2.153, 3.025, 13.445], [5.348, 5.106, 19.329], [1.378, 0.798, 17.472], [0.305, 8.827, 16.352], [7.151, 3.942, 13.894], [3.341, 6.642, 16.157], [4.374, 4.438, 14.455], [0.46, 7.412, 15.213], [3.289, 7.882, 14.917], [7.081, 5.289, 15.117], [10.224, 2.332, 15.443]]}, "run_times": ["melt and quench of 2 cells with the learned potential PET-MAD, 64 runs (162 atoms): 2,179 to 6,500 s each on 4 vCPUs (AMD EPYC, Intel Xeon).", "r²SCAN relaxation, 127 runs (162 atoms): 92 to 948 s each on 16 vCPUs (AMD EPYC, Intel Xeon).", "HSE06 single point, 4 runs (162 atoms): 328 to 1,134 s each on 16 vCPUs (AMD EPYC, Intel Xeon)."]}